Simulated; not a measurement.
{"formula": "La4Pt3Ga", "space_group": "Pmm2", "property": "Bader charges", "method": {"name": "r²SCAN, with Bader's analysis of the density", "program": "our DFT code", "known_error": "In our tests on over 100 crystals, our DFT code's and VASP's mean charges of an element differed by 0.01 e in the median, and by about 0.3 e at most, in perchlorates, where our DFT code's match a calculation with all the electrons."}, "notes": ["Sites are numbered by element in the order of the structure's list, and are given only where an element's atoms differ by 0.05 e or more.", "A Bader charge is not an oxidation state: in a salt it's usually smaller, and in an alloy it also counts how the atoms share the space.", "Our own script averages the atoms' charges, and gives any maximum of the density on a bond between two like atoms of a non-metal or metalloid to those atoms.", "Electrons between the atoms, as in an electride, count as an atom's unless the density has a maximum there.", "The values leave out spin–orbit coupling."], "structure": {"cell": {"a": 4.019, "b": 4.532, "c": 11.409}, "sites": [["La", "1a", 0, 0, 0], ["La", "1b", 0, 0.5, 0.2836], ["La", "1c", 0.5, 0, 0.5049], ["La", "1d", 0.5, 0.5, 0.7668], ["Pt", "1a", 0, 0, 0.7301], ["Pt", "1b", 0, 0.5, 0.5486], ["Pt", "1c", 0.5, 0, 0.2164], ["Ga", "1d", 0.5, 0.5, 0.0685]], "relaxed_in": "r²SCAN", "starting_structure": "a calculated one from the Alexandria database"}, "values": {"mean_charges_e": {"La": 1.44, "Pt": -1.6, "Ga": -0.94}, "charges_of_unlike_sites_e": {"La1": 1.35, "La2": 1.44, "La3": 1.49, "La4": 1.47, "Pt1": -1.56, "Pt2": -1.54, "Pt3": -1.72}, "mean_basin_volumes_Å3": {"La": 23.1, "Pt": 29.9, "Ga": 26.0}}, "ground_state": {"method": "r²SCAN", "program": "our DFT code", "energy_above_hull_meV_per_atom": 27, "magnetic_order": "none"}, "run_times": {"this_property": ["Our DFT code, r²SCAN single point with Bader charges (8 atoms, 432 k-points): 58 s on 4 vCPUs (AMD EPYC)."]}}